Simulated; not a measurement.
{"series": "Core levels after adsorption of OHx on bare amorphous InGaZnO₄", "what_changes": "the number of H", "about": "These values are gathered from the members' own records, and the series may have further members that aren't given here. A pair of members is compared in the methods that have both. The methods disagree on it if two put it in opposite orders, each by more than any stated margin, and it's otherwise too close to tell if one is within that margin. Signs are counted likewise. A percentage is null where the mean size is within the margin. Agreement between methods doesn't show that they're right.", "quantities": [{"quantity": "O 1s binding energy from the clean face's vacuum level, in eV", "methods_and_checks": ["Plane-wave PAW DFT in VASP 6.6.1, as the difference of total energies with and without a core hole, corrected on a surface for the hole's periodic images. Each functional takes the same structure, which r²SCAN+rVV10 in our DFT code relaxed, mostly from a learned potential's proposal. Each element's binding energies are tied to one measured line, so the functionals' agreement on their size shows little, and it's their changes between members that test them. The runs have a frozen core, and on our test molecules r²SCAN's 2p shifts of Al, Si, P and S were on average 6 to 7% larger than all-electron PySCF's, by up to 0.6 eV, and some metals' were off by as large a share or more. A small shift whose initial- and final-state parts nearly cancel can be off by a larger one. A member with unlike atoms of an element gives the sort that its note names. Unless the quantity names an element, that atom can be of another element from one member to the next, as the one that binds comes first. Outside metals each face has its own zero, its vacuum level, so a change of binding energy between faces includes that of their potentials, and spectra wouldn't show it as it stands. Members can differ in their site and coverage, and their own records have the known errors."], "members": [{"member": "O", "note": "1s of O, bonded to O, In and Zn of the surface; its own record has a doubt; its sort is unchecked against measurements. Its energy was slow to settle, probably as electrons drifted into a level that the hole pulls down, so every functional's value may include some or all of that transfer.", "r²SCAN": 538.05, "HSE06": 538.24, "PBEsol": 538.04}, {"member": "H2O", "note": "1s of O in H2O, bonded to 2 H, and to Zn of the surface; its sort is unchecked against measurements", "r²SCAN": 539.6, "HSE06": 539.64, "PBEsol": 539.46}], "agreement": {"margin": 0.1, "all methods": {"on_each_member's_sign": {"agree": 2, "disagree": 0}, "on_each_pair's_order": {"agree": 1, "disagree": 0}}, "HSE06 against r²SCAN": {"on_each_member's_sign": {"agree": 2, "disagree": 0}, "on_each_pair's_order": {"agree": 1, "disagree": 0}, "mean_difference": 0.115, "mean_absolute_difference_as_percent_of_the_mean_size": 0.0, "mean_absolute_difference_in_changes_between_members_as_percent_of_their_mean_size": 9.7}, "PBEsol against r²SCAN": {"on_each_member's_sign": {"agree": 2, "disagree": 0}, "on_each_pair's_order": {"agree": 1, "disagree": 0}, "mean_difference": -0.075, "mean_absolute_difference_as_percent_of_the_mean_size": 0.0, "mean_absolute_difference_in_changes_between_members_as_percent_of_their_mean_size": 8.4}}}, {"quantity": "shift from the substrate's own line, of a surface atom that the species has changed, in eV", "methods_and_checks": ["Plane-wave PAW DFT in VASP 6.6.1, as the difference of total energies with and without a core hole, corrected on a surface for the hole's periodic images. Each functional takes the same structure, which r²SCAN+rVV10 in our DFT code relaxed, mostly from a learned potential's proposal. Each element's binding energies are tied to one measured line, so the functionals' agreement on their size shows little, and it's their changes between members that test them. The runs have a frozen core, and on our test molecules r²SCAN's 2p shifts of Al, Si, P and S were on average 6 to 7% larger than all-electron PySCF's, by up to 0.6 eV, and some metals' were off by as large a share or more. A small shift whose initial- and final-state parts nearly cancel can be off by a larger one. A member with unlike atoms of an element gives the sort that its note names. Unless the quantity names an element, that atom can be of another element from one member to the next, as the one that binds comes first. Outside metals each face has its own zero, its vacuum level, so a change of binding energy between faces includes that of their potentials, and spectra wouldn't show it as it stands. Members can differ in their site and coverage, and their own records have the known errors."], "members": [{"member": "O", "note": "3d5/2 of surface In bonded to 3 O, and to O of the species; its sort is unchecked against measurements", "r²SCAN": 0.13, "HSE06": 0.18, "PBEsol": 0.13}, {"member": "H2O", "note": "2p3/2 of surface Zn bonded to 3 O, and to O of the species; its sort is unchecked against measurements", "r²SCAN": 0.43, "HSE06": 0.45, "PBEsol": 0.45}], "agreement": {"margin": 0.1, "all methods": {"on_each_member's_sign": {"agree": 2, "disagree": 0}, "on_each_pair's_order": {"agree": 1, "disagree": 0}}, "HSE06 against r²SCAN": {"on_each_member's_sign": {"agree": 2, "disagree": 0}, "on_each_pair's_order": {"agree": 1, "disagree": 0}, "mean_difference": 0.035, "mean_absolute_difference_as_percent_of_the_mean_size": 12.5, "mean_absolute_difference_in_changes_between_members_as_percent_of_their_mean_size": 10.0}, "PBEsol against r²SCAN": {"on_each_member's_sign": {"agree": 2, "disagree": 0}, "on_each_pair's_order": {"agree": 1, "disagree": 0}, "mean_difference": 0.01, "mean_absolute_difference_as_percent_of_the_mean_size": 3.6, "mean_absolute_difference_in_changes_between_members_as_percent_of_their_mean_size": 6.7}}}]}